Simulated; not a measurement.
{"formula": "AgBr", "space_group": "Fm-3m", "property": "the elastic constants, and the bulk, shear and Young's moduli", "method": {"name": "small strains, starting from the crystal as relaxed in PBE+D3", "program": "our DFT code", "run_in": "PBE+D3", "as_run": ["Our DFT code strained the relaxed crystal, in PBE+D3."], "in_general": "The cell is strained slightly along each independent direction, its atoms are relaxed, and the elastic constants are read from the stresses, in the ground state's own method and magnetic order. The moduli are Hill's means for a dense polycrystal at 0 K. They say how a perfect crystal gives at first, and nothing of when it yields or breaks. Our DFT code, VASP or ABINIT gives the forces and stresses, and our own scripts fit the constants to them. Outside our DFT code they also relax the atoms, and they correct VASP's stress for its cutoff."}, "notes": ["Our DFT code strained the relaxed crystal, in PBE+D3."], "values": {"bulk_modulus_in_GPa": 47, "shear_modulus_in_GPa": 10, "Young's_modulus_in_GPa": 29}, "structure": {"cell": {"a": 5.732}, "sites": [["Ag", "4a", 0, 0, 0], ["Br", "4b", 0.5, 0.5, 0.5]], "relaxed_in": "PBE+D3", "starting_structure": "a measured one from the Crystallography Open Database"}, "notes_on_the_results": {"notes": ["Elastic constants in GPa (atoms relaxed under strains of about 1%): C₁₁ = 73.2, C₁₂ = 34.1, C₄₄ = 6.4.", "A polycrystal, by Hill's mean: bulk modulus 47.1 GPa, shear modulus 10.2 GPa, Young's modulus 28.6 GPa, Poisson's ratio 0.40."]}, "run_times": {"this_calculation": ["Our DFT code, PBE+D3 relaxation in a fixed cell for the elastic constants, 2 runs (2 atoms, 10×10×10 k-mesh, 1 step): 2 s each on 4 vCPUs (Intel Xeon)."]}}